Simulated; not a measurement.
{"formula": "LaPt2As2", "space_group": "I4/mmm", "property": "optical response and colour of a metal", "method": {"name": "r²SCAN", "program": "dft", "known_error": "In our tests on 21 metals, its reflectance near 633 nm missed the measured one by 4 percentage points in the median, but by 19 to 28 in copper, TiN and AuAl₂, and in an earlier test by 38 in VN."}, "notes": ["The spectrum is that of independent particles, without local fields or spin–orbit coupling. The free electrons' damping isn't calculated, but taken as 0.1 eV. The transitions between bands are smeared by 0.1 eV, and their lifetimes, which would smooth peaks and dips, are left out.", "A reflectance is a flat surface's at normal incidence, and the colour is that of its mirror reflection in daylight. They and ε are means over polarisations. The film is free-standing and has that mean ε, and the sunlight is AM1.5G. The sphere is far smaller than the wavelength, and a value for a range is a mean over photon energy.", "r²SCAN misplaces the f levels of La, so the transitions from or to them are unreliable.", "The lowest plasmon is taken as the first energy at which ε₁ rises through zero with an ε₂ under 2, or under 5 if that zero is sharp. The strongest peak of energy loss can lie far higher. Over 8 eV ε₁ often grazes zero, so the plasmon can be many eV wide, and another zero could have counted. Its energy hasn't been tested against measurement."], "caution": "The crystal's structure or ground state is in some doubt; see the notes after the results.", "values": {"unscreened_plasma_energy_of_free_electrons_eV": 5.38, "least_unscreened_plasma_energy_over_polarisations_eV": 3.9, "polarisation_of_plasmon_and_onset": "across c", "lowest_plasmon_eV": 11.88, "interband_onset_eV": null, "reflectance_percent": {"450 nm": 46, "550 nm": 43, "633 nm": 49, "650 nm": 51}, "permittivity_at_633_nm": {"ε1": -2.3, "ε2": 12}, "interband_ε2": {"0.5 eV": 52, "0.75 eV": 26, "1 eV": 17, "1.25 eV": 20, "1.5 eV": 17, "2 eV": 11, "3 eV": 10, "5 eV": 8.8}, "plasmonic_quality_−ε1/ε2_at_633_nm": 0.19, "colour_CIELAB": {"L*": 72, "a*": 4, "b*": -1, "C*": 5}, "sunlight_absorbed_by_an_opaque_piece_percent": 42, "daylight_through_a_10_nm_film_percent": 36, "width_of_hyperbolic_range_eV": 0.0, "absorption_of_a_small_sphere_in_water_um2_per_um3": {"400 to 700 nm": 19, "700 to 1350 nm": 6.3}, "mean_interband_ε2_from_800_to_2500_nm": 23}, "structure": {"cell": {"a": 4.588, "c": 9.605}, "sites": [["La", "2a", 0, 0, 0], ["Pt", "4e", 0, 0, 0.3583], ["As", "4d", 0, 0.5, 0.25]], "relaxed_in": "r²SCAN", "starting_structure": "a calculated one from the Alexandria database"}, "ground_state": {"method": "r²SCAN", "program": "dft", "energy_above_hull_meV_per_atom": 121, "magnetic_order": "none"}, "notes_on_the_results": {"notes": ["The free electrons' plasma energy is 5.38 eV (6.0 across c and 3.9 along c). The plasmon is given for light polarised across c, where the crystal conducts best. That polarisation's ε₁ first rises through zero at 2.23 eV, but with an ε₂ of 12 that is too damped to count as a plasmon. The lowest zero that is sharp, or has little loss, is the plasmon at 11.88 eV.", "For light polarised across c, the ε₂ of the transitions between bands is already over 1 at 0.3 eV, the lowest energy that is looked at, so no onset is given. A clear window, in which it stays under 1 just above the plasmon, is looked for only where the plasmon lies under 5 eV.", "At 633 nm, by axis, ε is −4.3 + 12i across c and 1.7 + 10i along c. Depending on the polarisation, it reflects 54% across c and 40% along c, a contrast of 14 points.", "The absorption of a small sphere of it in water has no strong, clear peak between 0.5 and 5 eV, but rises to 46 μm² per μm³ by 5 eV. The sphere's plasmon needs ε₁ near −3.5 and a small ε₂.", "From 5.47 eV to 6.40 eV, ε₁ is negative for one polarisation and positive for another, and that is the widest of several such stretches. But to count as hyperbolic it has to be larger in size than ε₂ in both, and no such range is 0.05 eV wide. Within that stretch it comes nearest at 5.88 eV, where ε is −1.5 + 7.9i across c and 2.2 + 7.5i along c.", "The remaining notes are on the crystal's structure and ground state.", "Another structure of this formula, one built by analogy with a form of LaNi₂As₂, in space group P4/nmm, lies 51 meV per atom below the crystal."]}, "run_times": {"this_property": ["r²SCAN single point with independent-particle optics (5 atoms, 600 k-points, 92 bands, k·p interpolation between the k-points): 81 s on 4 vCPUs (Intel Xeon)."]}}